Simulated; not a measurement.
{"formula": "Sc5Co2Au", "space_group": "I4/mcm", "property": "optical response and colour of a metal", "method": {"name": "r²SCAN", "program": "dft", "known_error": "In our tests on 21 metals, its reflectance near 633 nm missed the measured one by 4 percentage points in the median, but by 19 to 28 in copper, TiN and AuAl₂, and in an earlier test by 38 in VN."}, "notes": ["The spectrum is that of independent particles, without local fields or spin–orbit coupling. The free electrons' damping isn't calculated, but taken as 0.1 eV. The transitions between bands are smeared by 0.1 eV, and their lifetimes, which would smooth peaks and dips, are left out.", "A reflectance is a flat surface's at normal incidence, and the colour is that of its mirror reflection in daylight. They and ε are means over polarisations. The film is free-standing and has that mean ε, and the sunlight is AM1.5G. The sphere is far smaller than the wavelength, and a value for a range is a mean over photon energy.", "The lowest plasmon is taken as the first energy at which ε₁ rises through zero with an ε₂ under 2, or under 5 if that zero is sharp. The strongest peak of energy loss can lie far higher. Over 8 eV ε₁ often grazes zero, so the plasmon can be many eV wide, and another zero could have counted. Its energy hasn't been tested against measurement.", "The remaining notes are on the crystal's structure and ground state.", "r²SCAN puts the magnetic metals Cr, Fe and Co too low in energy beside many of their compounds, so one that has been made can seem unstable, most of all where that element is among its competing phases."], "structure": {"cell": {"a": 6.855, "c": 12.868}, "sites": [["Sc", "4c", 0, 0, 0], ["Sc", "16l", 0.1729, 0.6729, 0.1378], ["Co", "8h", 0.3798, 0.8798, 0], ["Au", "4a", 0, 0, 0.25]], "relaxed_in": "r²SCAN", "starting_structure": "a calculated one from the Alexandria database"}, "values": {"unscreened_plasma_energy_of_free_electrons_eV": 1.76, "least_unscreened_plasma_energy_over_polarisations_eV": 1.56, "polarisation_of_plasmon_and_onset": "across c", "lowest_plasmon_eV": 12.67, "interband_onset_eV": null, "reflectance_percent": {"450 nm": 55, "550 nm": 56, "633 nm": 58, "650 nm": 58}, "permittivity_at_633_nm": {"ε1": -3.4, "ε2": 21}, "interband_ε2": {"0.5 eV": 88, "0.75 eV": 60, "1 eV": 41, "1.25 eV": 37, "1.5 eV": 24, "2 eV": 21, "3 eV": 11, "5 eV": 6.1}, "plasmonic_quality_−ε1/ε2_at_633_nm": 0.16, "colour_CIELAB": {"L*": 80, "a*": 2, "b*": 2, "C*": 2}, "sunlight_absorbed_by_an_opaque_piece_percent": 40, "daylight_through_a_10_nm_film_percent": 25, "width_of_hyperbolic_range_eV": 0.0, "absorption_of_a_small_sphere_in_water_um2_per_um3": {"400 to 700 nm": 17, "700 to 1350 nm": 5.1}, "mean_interband_ε2_from_800_to_2500_nm": 46}, "ground_state": {"method": "r²SCAN", "program": "dft", "energy_above_hull_meV_per_atom": 60, "magnetic_order": "none"}, "notes_on_the_results": {"notes": ["The free electrons' plasma energy is 1.76 eV (1.8 across c and 1.6 along c). The plasmon is given for light polarised across c, where the crystal conducts best. That polarisation's ε₁ first rises through zero at 1.00 eV, but with an ε₂ of 36 that is too damped to count as a plasmon. The lowest zero that is sharp, or has little loss, is the plasmon at 12.67 eV.", "For light polarised across c, the ε₂ of the transitions between bands is already over 1 at 0.3 eV, the lowest energy that is looked at, so no onset is given. A clear window, in which it stays under 1 just above the plasmon, is looked for only where the plasmon lies under 5 eV.", "At 633 nm, depending on the polarisation, it reflects 60% across c and 53% along c, a contrast of 6 points by the unrounded values.", "The absorption of a small sphere of it in water has no strong, clear peak between 0.5 and 5 eV, but rises to 79 μm² per μm³ by 5 eV. The sphere's plasmon needs ε₁ near −3.5 and a small ε₂.", "From 0.39 eV to 0.74 eV, ε₁ is negative for one polarisation and positive for another, and that is the widest of several such stretches. But to count as hyperbolic it has to be larger in size than ε₂ in both, and no such range is 0.05 eV wide. Within that stretch it comes nearest at 0.52 eV, where ε is −16 + 86i across c and 18 + 83i along c."]}, "run_times": {"this_property": ["r²SCAN single point with independent-particle optics (16 atoms, 200 k-points, 100-point k-mesh for the optics, 267 bands, k·p interpolation between the k-points): 2.4 min on 4 vCPUs (AMD EPYC)."]}}